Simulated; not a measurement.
{"formula": "Pt5TlSi", "space_group": "P4/mmm", "property": "electron–phonon coupling and superconductivity", "method": {"name": "Harmonic phonons and their coupling to the electrons by linear response in r²SCAN, without spin–orbit coupling, and then the isotropic Eliashberg equations, with an assumed μ* of 0.13, the conventional value (arXiv:cond-mat/9604124), which we take at the phonons' root mean square energy", "program": "dft", "known_error": "In our tests on 39 superconductors it gave 0.3 to 5.5 times the measured transition temperature, and typically 1.3 times, on 20 its λ was typically 1.5 times the value inferred from experiment, and a few metals that hardly superconduct, or don't, got transitions of up to 12 K."}, "notes": ["The mesh of phonons stands for a supercell 12 Å wide. The electrons' smearing of 0.4 eV, with which the phonons were calculated, can hide a weak charge-density wave. For the sums over the Fermi surface, the phonons and their coupling were interpolated onto a much denser mesh.", "Spin–orbit coupling is left out, which may matter with Pt and Tl.", "A transition temperature of zero means that none was found down to 0.1 K."], "caution": "Some of these results are doubtful; see the notes after them.", "structure": {"cell": {"a": 3.969, "c": 7.221}, "sites": [["Pt", "1a", 0, 0, 0], ["Pt", "4i", 0, 0.5, 0.3019], ["Tl", "1c", 0.5, 0.5, 0], ["Si", "1b", 0, 0, 0.5]], "relaxed_in": "r²SCAN", "starting_structure": "a calculated one from the Materials Project"}, "values": {"electron_phonon_coupling_lambda": 0.34, "lambda_by_the_element_that_moves": {"Pt": 0.28, "Tl": 0.05, "Si": 0.02}, "three_lowest_branches_share_of_lambda_percent": 33, "most_strongly_coupled_share_of_the_zone_that_gives_half_of_lambda_percent": 37, "superconducting_temperature_K": 0.0, "superconducting_temperature_at_other_mu_star_K": {"0.10": 0.15, "0.16": 0}, "superconducting_temperature_anisotropic_K": 0.0, "sommerfeld_coefficient_with_phonon_enhancement_mJ_per_K2_per_mol_of_formula_units": 10, "states_of_both_spins_at_fermi_level_per_eV_per_atom": 0.45, "plasma_energy_eV": 4.6, "root_mean_square_fermi_speed_1e6_m_per_s": 0.54, "coupling_weighted_logarithmic_mean_phonon_energy_meV": 9.1, "coupling_weighted_root_mean_square_phonon_energy_meV": 13, "lambda_times_mean_square_phonon_energy_meV2": 60, "phonon_energy_below_which_half_of_lambda_lies_meV": 8.7, "highest_phonon_energy_meV": 46}, "ground_state": {"method": "r²SCAN", "program": "dft", "energy_above_hull_meV_per_atom": 20, "magnetic_order": "none"}, "notes_on_the_results": {"notes": ["The density of states is averaged over much less than 0.1 eV, and a mean over that range differs from it.", "With an eighth of the points on the mesh for the Fermi surface, λ comes out within 1%. The full mesh's density of states is within 3% of the converged one. The phonons' own mesh wasn't refined. At q = (0.5, 0, 0), q = (0.5, 0, 0.5), q = (0.5, 0.5, 0) and q = (0.5, 0.5, 0.5) in the reciprocal axes of the cell that is given, where a distortion would double the primitive cell, the phonons are merely interpolated, so an instability there could be missed."]}, "run_times": {"this_property": ["r²SCAN single point, 2 runs (7 atoms): 3 s (72 k-points) and 23 s (810 k-points) on 4 vCPUs.", "r²SCAN relaxation (7 atoms, 384 k-points, 2 steps): 19 s on 4 vCPUs (Intel Xeon).", "r²SCAN DFPT electron–phonon coupling with its ground state, Boltzmann resistivity and Eliashberg equations (7 atoms, 486 k-points, 18-point q-mesh, 9,216-point fine k- and q-mesh): 9.1 min on 60 vCPUs (Intel Xeon).", "Together these used 9.1 vCPU-hours."]}}